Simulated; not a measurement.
{"formula": "Zn3Al7", "space_group": "C2/m", "property": "electric field gradients and quadrupole couplings", "method": {"name": "r²SCAN", "program": "dft", "known_error": "In our tests on 74 crystals, 83 quadrupole couplings of various elements lay typically 10% from the measured ones, and within 25% four times in five, though small ones can be far off."}, "notes": ["The gradients are for atoms at rest. Vzz is the tensor's principal value of largest size. A coupling is the size of eQVzz/h, for the isotope's tabulated quadrupole moment Q (Stone, IAEA, INDC(NDS)-0833, 2021). A site's number counts its element's sites in the structure's order."], "caution": "Some of these results are doubtful; see the notes after them.", "structure": {"cell": {"a": 14.266, "b": 3.993, "c": 5.598, "beta": 101.53}, "sites": [["Zn", "2a", 0, 0, 0], ["Zn", "4i", 0.2, 0, 0.6018], ["Al", "2c", 0, 0, 0.5], ["Al", "4i", 0.2007, 0, 0.1024], ["Al", "4i", 0.3984, 0, 0.6964], ["Al", "4i", 0.4013, 0, 0.1986]], "relaxed_in": "r²SCAN", "starting_structure": "a calculated one from the Alexandria database"}, "values": {"sites": {"Zn1": {"Vzz_1e21_V_per_m2": null}, "Zn2": {"Vzz_1e21_V_per_m2": -0.6, "asymmetry": 0.3, "isotope": "67Zn", "quadrupole_coupling_size_MHz": 1.77, "highest_NQR_line_MHz": 0.521}, "Al1": {"Vzz_1e21_V_per_m2": -0.58, "asymmetry": 0.45, "Vzz_axis": "along b", "isotope": "27Al", "quadrupole_coupling_size_MHz": 2.04, "highest_NQR_line_MHz": 0.591}, "Al2": {"Vzz_1e21_V_per_m2": 0.44, "asymmetry": 0.32, "Vzz_axis": "at 50° to its shortest bond (to Zn)", "isotope": "27Al", "quadrupole_coupling_size_MHz": 1.54, "highest_NQR_line_MHz": 0.455}, "Al3": {"Vzz_1e21_V_per_m2": -0.64, "asymmetry": 0.1, "Vzz_axis": "at 53° to its shortest bond (to Zn)", "isotope": "27Al", "quadrupole_coupling_size_MHz": 2.26, "highest_NQR_line_MHz": 0.677}, "Al4": {"Vzz_1e21_V_per_m2": -0.72, "asymmetry": 0.2, "Vzz_axis": "at 43° to its shortest bond (to Al)", "isotope": "27Al", "quadrupole_coupling_size_MHz": 2.54, "highest_NQR_line_MHz": 0.755}}}, "ground_state": {"method": "r²SCAN", "program": "dft", "energy_above_hull_meV_per_atom": 42, "magnetic_order": "none"}, "notes_on_the_results": {"notes": ["In 10²¹ V/m², Vzz comes out as −0.2 (asymmetry 0.98) at Zn1. That isn't given as a value, since it changes much with the k-points.", "At Al1, a coarser mesh of k-points changes the gradient by 6%.", "At Al2, a coarser mesh of k-points changes the gradient by 5%.", "By Löwdin's projections, Al1's p orbital along the axis of Vzz holds 0.69 electrons, and the two across it 0.81 each on average; Al3's p orbital along the axis of Vzz holds 0.73 electrons, and the two across it 0.84 each on average; Al4's p orbital along the axis of Vzz holds 0.71 electrons, and the two across it 0.81 each on average. These counts move charge from anions to cations, so they compare only between sites with like neighbours, and to about 0.03 electron. In our tests an imbalance of under 0.2 electron followed the gradient poorly.", "At Zn2, a coarser mesh of k-points may change the gradient by up to a quarter, or by 0.04 × 10²¹ V/m² where it is small.", "Where the asymmetry is near 1, Vzz's sign and axis say little."]}, "run_times": {"this_property": ["r²SCAN single point with electric field gradients, 2 runs (10 atoms): 11 s (1,440 k-points) and 23 s (2,880 k-points) on 16 vCPUs (Intel Xeon).", "r²SCAN single point (10 atoms, 648 k-points): 12 s on 16 vCPUs (Intel Xeon).", "Together these used 12 vCPU-minutes."]}}